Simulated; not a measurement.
{"formula": "Ca3Si2P4", "space_group": "P2_1/c", "property": "large polarons", "method": {"name": "r²SCAN, by Fröhlich's model and Feynman's solution of it, from the band masses, the Born charges and the vibrations at Γ", "program": "dft", "known_error": "In our tests on six simple semiconductors and halides, the electrons' coupling lay within 20% of the value that follows from measurements in five (listed by Devreese, arXiv:cond-mat/0004497) and was half of it in CuCl (whose measured phonon we took from memory), and holes, edges of d or f bands and compounds of Pb, Bi or Po weren't tested."}, "notes": ["Masses are in electron masses, at the polar phonons' energy from each band edge, and α is the Fröhlich coupling. The model leaves out short-range forces, which can trap a carrier whatever its α.", "Here k is in the reciprocal vectors of the cell that is given.", "The remaining notes are on the crystal's structure and ground state.", "The gap in r²SCAN is typically 20 to 30% too narrow, by our tests."], "caution": "Some of these results are doubtful; see the notes after them.", "values": {"electron_frohlich_coupling": null, "electron_polaron_binding_meV": null, "electron_polaron_mass_m_e": null, "hole_frohlich_coupling": 0.822, "hole_polaron_binding_meV": 32, "hole_polaron_mass_m_e": 0.88, "mean_longitudinal_polar_phonon_meV": 39}, "structure": {"cell": {"a": 7.092, "b": 17.241, "c": 6.931, "beta": 111.77}, "sites": [["Ca", "4e", 0.2168, 0.1837, 0.012], ["Ca", "4e", 0.256, 0.0623, 0.5117], ["Ca", "4e", 0.2613, 0.5581, 0.5046], ["Si", "4e", 0.212, 0.6282, 0.0287], ["Si", "4e", 0.316, 0.7416, 0.9145], ["P", "4e", 0.0102, 0.5615, 0.7563], ["P", "4e", 0.0453, 0.686, 0.2216], ["P", "4e", 0.4927, 0.5681, 0.2389], ["P", "4e", 0.4992, 0.6994, 0.7234]], "relaxed_in": "r²SCAN", "starting_structure": "a calculated one from the Materials Project"}, "ground_state": {"method": "r²SCAN", "program": "dft", "energy_above_hull_meV_per_atom": 0, "magnetic_order": "none"}, "notes_on_the_results": {"notes": ["ε∞ is 8.53 and ε₀ is 14.5, and 1/ε∞ − 1/ε₀, as a mean over directions, is 0.0486. The longitudinal polar modes that screen most lie between 24 and 61 meV.", "Electrons, at the zone-boundary point k = (0.5, 0, −0.5): the conductivity mass is 0.67, and α uses ⟨√m⟩² = 0.68, over 2 bands. Summed over the polar modes, α is 0.76, and with a mean phonon of 39 meV the length √(ħ/2mω) is 12.0 Å. The polaron is bound by 29.9 meV, and its mass is 0.79. With the band's anisotropy, the coupling is taken to add to the polaron's mass as α = 0.89 would in a round band. By direction and band, the masses run from about 0.30 to 2.1 or more, so one mass stands for them only roughly. None of these numbers for the electrons counts as a value, since in r²SCAN another valley at Γ, or a flat stretch of the band, lies within 0.05 eV of their edge, and the model leaves that out.", "Holes, at Γ: the conductivity mass is 0.75, and α uses ⟨√m⟩² = 0.79. Summed over the polar modes, α is 0.82, and with a mean phonon of 39 meV the length √(ħ/2mω) is 11.1 Å. The polaron is bound by 32.2 meV, and its mass is 0.88.", "With so narrow a calculated gap, ε∞ and a light band's mass can be far off, and the polarons' values with them."]}, "run_times": {"this_property": ["r²SCAN DFPT Γ-point phonons, permittivity and Born charges with their ground state (36 atoms, 30 k-points, further k-points of its own for the field's response): 6.2 min on 16 vCPUs (AMD EPYC).", "r²SCAN single point with band energies, 4 runs (36 atoms, 12 k-points): from 12 s (bands at 5 k-points) to 55 s (bands at 105 k-points) on 16 vCPUs (AMD EPYC), summing to 2.2 min.", "Together these used 2.2 vCPU-hours."]}}